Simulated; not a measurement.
{"formula": "Pd5InAs", "space_group": "P4/mmm", "property": "Seebeck coefficient against doping and temperature", "of": {"carriers": "electrons"}, "method": {"name": "Boltzmann equation at a constant relaxation time, on r²SCAN's bands with spin–orbit coupling", "program": "The DFT code and BoltzTraP2 26.3.1", "known_error": "In our tests on six undoped semimetals at 300 K, it had the wrong sign in four, and missed the measured coefficients by 9 to 177 μV/K. In later tests with the DFT code on ScAs and WSi₂, whose bands overlap by over 1 eV, it had the right signs, and missed their small coefficients by up to 7 μV/K. Our only test on a doped crystal whose bands overlap by over 0.1 eV in r²SCAN was Cu₃SbSe₄, which is really a semiconductor, and there it missed measured coefficients by up to 340 μV/K."}, "notes": ["Each mass is that of one parabolic band with as many electrons and the same conductivity or Seebeck coefficient. Those are of the electrons alone, and count the undoped crystal's own among them.", "The values without an axis are for grains of all orientations side by side.", "While one sign of carrier conducts, the coefficient depends on how the relaxation time changes with energy, and not on its length. The second set of values has scattering in proportion to the density of states, which in doped crystals missed measurements by more, nearly always falling short, and sometimes had the wrong sign. Among undoped semimetals it had the measured sign in CoSi, NbP, NbAs, TaAs and ScAs, but on r²SCAN's bands not in Fe₂VAl.", "Doping only moves the Fermi level in the static crystal's bands, which is crude at 10²¹ per cm³. Phonon drag and polarons are left out, and whether the crystal can be so doped or so heated isn't calculated."], "caution": "Some of these results are doubtful; see the notes after them.", "structure": {"cell": {"a": 4.01, "c": 7.035}, "sites": [["Pd", "1a", 0, 0, 0], ["Pd", "4i", 0, 0.5, 0.2881], ["In", "1c", 0.5, 0.5, 0], ["As", "1b", 0, 0, 0.5]], "relaxed_in": "r²SCAN", "starting_structure": "a calculated one from the Materials Project"}, "values": {"net_doping_per_cm3": [1e+18, 1e+19, 1e+20, 1e+21], "seebeck_coefficient_microvolt_per_K": {"300 K": [-2, -2, -2, -2], "600 K": [-1, -1, -1, -6], "900 K": [0, 0, -1, -11]}, "seebeck_coefficient_with_scattering_by_density_of_states_microvolt_per_K": {"300 K": [5, 6, 6, 12], "600 K": [12, 12, 13, 17], "900 K": [15, 15, 16, 19]}, "seebeck_coefficient_by_axis_microvolt_per_K": {"a": {"300 K": [-2, -2, -2, -3], "600 K": [-1, -1, -1, -7], "900 K": [0, 0, -1, -12]}, "c": {"300 K": [-2, -2, -2, -1], "600 K": [-1, -1, -1, -5], "900 K": [0, 0, -1, -9]}}, "conductivity_over_relaxation_time_1e18_per_ohm_m_s": {"300 K": [220, 220, 220, 220], "600 K": [220, 220, 220, 220], "900 K": [230, 230, 230, 230]}, "conductivity_over_relaxation_time_by_axis_1e18_per_ohm_m_s": {"a": {"300 K": [190, 190, 190, 200], "600 K": [190, 190, 190, 200], "900 K": [200, 200, 200, 200]}, "c": {"300 K": [270, 270, 270, 270], "600 K": [270, 270, 270, 280], "900 K": [280, 280, 280, 280]}}, "undoped_seebeck_coefficient_microvolt_per_K": {"300 K": -2, "600 K": -1, "900 K": 0}, "undoped_seebeck_coefficient_with_scattering_by_density_of_states_microvolt_per_K": {"300 K": 5, "600 K": 12, "900 K": 15}, "undoped_seebeck_coefficient_by_axis_microvolt_per_K": {"a": {"300 K": -2, "600 K": -1, "900 K": 0}, "c": {"300 K": -2, "600 K": -1, "900 K": 0}}, "undoped_conductivity_over_relaxation_time_1e18_per_ohm_m_s": {"300 K": 220, "600 K": 220, "900 K": 230}, "undoped_conductivity_over_relaxation_time_by_axis_1e18_per_ohm_m_s": {"a": {"300 K": 190, "600 K": 190, "900 K": 200}, "c": {"300 K": 270, "600 K": 270, "900 K": 280}}, "undoped_carriers_of_each_sign_per_cm3": {"300 K": 1.7e+21, "600 K": 1.8e+21, "900 K": 1.9e+21}, "fermi_level_above_the_conduction_band_bottom_eV": {"300 K": [0.87, 0.87, 0.88, 0.97], "600 K": [0.87, 0.87, 0.88, 0.96], "900 K": [0.86, 0.86, 0.87, 0.95]}, "conductivity_mass_in_electron_masses": {"300 K": [0.57, 0.57, 0.58, 0.65], "600 K": [0.59, 0.59, 0.6, 0.66], "900 K": [0.61, 0.61, 0.61, 0.66]}, "seebeck_mass_in_electron_masses": {"300 K": [0.81, 0.81, 0.81, 0.81], "600 K": [0.82, 0.83, 0.84, 1.0], "900 K": [0.92, 0.92, 0.94, 1.2]}, "highest_power_factor_over_relaxation_time_1e10_W_per_m_K2_s": {"300 K": 0.12, "600 K": 0.93, "900 K": 2.8}, "doping_at_that_power_factor_per_cm3": {"300 K": 1e+21, "600 K": 1e+21, "900 K": 1e+21}, "seebeck_coefficient_at_that_power_factor_microvolt_per_K": {"300 K": -2, "600 K": -6, "900 K": -11}, "overlap_of_these_bands_eV": 1.89}, "ground_state": {"method": "r²SCAN", "program": "dft", "energy_above_hull_meV_per_atom": 0, "magnetic_order": "none"}, "notes_on_the_results": {"notes": ["The undoped crystal's own electrons and holes change the coefficient by 10 μV/K or more up to 10²¹ per cm³ at 300 K, up to 10²¹ at 600 K and up to 10²¹ at 900 K, and the second set's often at heavier doping and lower temperature too. Those values hang on the overlap, and on giving electrons and holes the same relaxation time. r²SCAN can close a real gap.", "The bands have an overlap of 1.89 eV, against an overlap of 1.91 eV without spin–orbit coupling. A narrow gap or an overlap can change much with the method, and these results with it.", "Within 0.3 eV of their bottom, the conduction bands have minima at a point near k = (0.45, 0.45, 0) (4 valleys). Here k is in the reciprocal axes of the conventional cell. Valleys with a barrier of under 15 meV between them count as one.", "BoltzTraP2 interpolated the bands from 820 k-points that symmetry leaves distinct, and misses further points in and around the overlap by about 9 meV.", "If the real crystal has a gap, even HSE06 may leave it too narrow or closed, since the structure was relaxed without one, which can move the bonds that set it.", "The undoped values hang on the overlap, and the coefficient above all on the assumption that electrons and holes have the same relaxation time. At 300 and 600 K the two sets disagree even in its sign, so the bands alone don't settle it.", "The highest power factor is sought among the dopings of 10¹⁷ to 10²¹ per cm³ that give the coefficient the carriers' own sign, and leave the Fermi level within 0.5 eV of the overlap. At 300, 600 and 900 K it is still rising at one of those limits. At 300, 600 and 900 K its coefficient is under 100 μV/K in size, so the carriers' own conduction of heat would leave a poor thermoelectric."]}, "run_times": {"this_property": ["r²SCAN+SOC single point with band energies, 4 runs (7 atoms, 432 k-points): from 15 s (bands at 50 k-points) to 40 s (bands at 274 k-points) on 16 vCPUs (AMD EPYC), summing to 1.9 min.", "BoltzTraP2, band interpolation and Boltzmann transport (7 atoms, 13 bands, 820 irreducible k-points): 33 s on 4 vCPUs (AMD EPYC).", "BoltzTraP2, band interpolation and search for valleys (7 atoms, 13 bands, 820 irreducible k-points): 28 s on 4 vCPUs (AMD EPYC).", "Together these used 34 vCPU-minutes."]}}